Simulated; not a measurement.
{"formula": "C12H18F4O6", "space_group": "P2_12_12", "property": "effective masses", "method": {"name": "r²SCAN+rVV10 without spin–orbit coupling or phonons, as the bare bands' conductivity masses, averaged over each edge's carriers at 300 K", "program": "The DFT code and BoltzTraP2 26.3.1"}, "notes": ["A carrier's mass is the harmonic mean over directions.", "The distance to the next band is the least at one k-point, among the states within 0.1 eV of the edge.", "A density-of-states mass gives the effective density of states at 300 K, and can lie under the conductivity mass where a band isn't parabolic.", "Values are capped at 50 mₑ. A heavier mass is only rough, and the interpolation's noise can make it far too light.", "Coordinates of k are in the reciprocal axes of the conventional cell.", "The remaining notes are on the crystal's structure and ground state.", "In a crystal of molecules, the gap in r²SCAN+rVV10 was typically 35 to 45% narrower than by G₀W₀ in our tests."], "caution": "Some of these results are doubtful; see the notes after them.", "values": {"electron_mass_mₑ": 7.6, "electron_masses_by_direction_mₑ": {"along a": 2.6, "along b": "over 50", "along c": "over 50"}, "electron_density_of_states_mass_mₑ": 15, "effective_density_of_conduction_states_at_300_K_per_cm3": 1.5e+21, "conduction_bottom_at": "near k = (0.43, 0.03, 0.01)", "distance_to_the_next_conduction_band_eV": 0.0, "hole_mass_mₑ": 16, "hole_masses_by_direction_mₑ": {"along c": 9.2, "along a": 22, "along b": 30}, "hole_density_of_states_mass_mₑ": 13, "effective_density_of_valence_states_at_300_K_per_cm3": 1.2e+21, "valence_top_at": "near k = (0.24, 0, 0)", "distance_to_the_next_valence_band_eV": 0.0}, "structure": {"cell": {"a": 5.083, "b": 18.275, "c": 7.603}, "sites": [["C", "4c", 0.0873, 0.1748, 0.3496], ["C", "4c", 0.0732, 0.3954, 0.0923], ["C", "4c", 0.0992, 0.0933, 0.3924], ["C", "4c", 0.1262, 0.4775, 0.0895], ["C", "4c", 0.0963, 0.8139, 0.1939], ["C", "4c", 0.1819, 0.8491, 0.8991], ["H", "4c", 0.0442, 0.6185, 0.2081], ["H", "4c", 0.0445, 0.621, 0.9785], ["H", "4c", 0.1429, 0.2344, 0.5582], ["H", "4c", 0.0481, 0.8667, 0.7956], ["H", "4c", 0.1812, 0.0598, 0.2869], ["H", "4c", 0.2859, 0.1918, 0.31], ["H", "4c", 0.2453, 0.4916, 0.974], ["H", "4c", 0.2443, 0.4922, 0.2048], ["H", "4c", 0.2733, 0.2914, 0.1184], ["O", "4c", 0.0063, 0.7854, 0.4927], ["O", "4c", 0.0263, 0.8558, 0.0601], ["O", "4c", 0.2194, 0.2718, 0.8038], ["F", "4c", 0.1496, 0.9314, 0.4294], ["F", "4c", 0.2456, 0.0833, 0.54]], "relaxed_in": "r²SCAN+rVV10", "starting_structure": "a measured one from the Crystallography Open Database"}, "ground_state": {"method": "r²SCAN+rVV10", "program": "dft", "energy_above_hull_meV_per_atom": 231, "magnetic_order": "none"}, "notes_on_the_results": {"notes": ["Electrons, whose edge lies at a point near k = (0.43, 0.03, 0.01): 2.58 mₑ along a, 180 along b and 740 along c, with a harmonic mean of 7.61. Their density-of-states mass, with all bands and valleys, is 15.3 mₑ. At the edge's own wavevector, the next band lies 0.01 eV higher. Among the states within 0.1 eV of the edge, that vertical distance falls to zero.", "HSE06 puts the valence top at Γ, so the holes' masses may differ from these.", "The remaining notes are on the crystal's structure and ground state.", "Its volume ends 6% smaller than in the measured structure from which it began. The calculation leaves out thermal and zero-point expansion."], "on_the_method": {"known_error": "We have no test on crystals of molecules or on bands as narrow as its electrons' and holes', whose masses depend strongly on the functional, and whose real carriers often hop as small polarons."}}, "run_times": {"this_property": ["r²SCAN+rVV10 single point with band energies, 6 runs (80 atoms, 18 k-points): from 19 s (bands at 1 k-point) to 9.8 min (bands at 320 k-points) on 16 vCPUs (Intel Xeon), summing to 24 min.", "BoltzTraP2, band interpolation and Boltzmann transport (80 atoms, 12 bands, 184 irreducible k-points): 4 s on 4 vCPUs (AMD EPYC).", "Together these used 6.4 vCPU-hours."]}}